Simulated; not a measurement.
{"material": "AlN with In on 16.7% of the cation sites, with the dopants filling adjacent basal planes in turn, stress-free", "series": ["AlN with 8 In on cation sites, in a cell of 48 formula units, stress-free: the dopants' arrangement changes", "AlN with 8 X on cation sites, in a cell of 48 formula units, with the dopants filling adjacent basal planes in turn, stress-free: the element X changes", "AlN with n In on cation sites, in a cell of 48 formula units, with the dopants filling adjacent basal planes in turn, stress-free: the number n changes"], "method": "Plane-wave PAW DFT in our DFT code, with static nuclei, in a neutral periodic cell of 48 formula units, Al40In8N48. Structures were searched with the learned potential PET-MAD, which also proposed the steps, and relaxed on r²SCAN+rVV10's forces at the k-point (¼, ¼, ¼). Values in r²SCAN, PBEsol and LDA are each relaxed again in that functional, on its own lattice, and HSE06's are single points on the r²SCAN+rVV10 structures. Energies, gaps and charges are taken on four k-points that include Γ, after a search for lower electronic states, which also tries spin in the main method, and in the others if the gap is narrow. A gap is between the last filled and the first empty level there, a defect's included. The smooth cutoff is centred at 570 eV, or 510 eV in HSE06. The cell's size and c/a are free, and it keeps its hexagonal shape. Coordinations are Hoppe's effective ones, with their weighted bond lengths. The dopants' and vacancies' sites aren't searched again in the reversed state, so it can differ in energy. Uniform reversal is a climbing elastic band on which the columns of atoms along c are held in step. The atoms are otherwise free. A barrier is its top over the starting state. That top wasn't tested for a second unstable direction, so a lower way may lie beside it. The polarisation is half the charge that a reversal moves along c, by Berry phases. Those phases, and the images' and the reversed state's energies, are at (¼, ¼, ¼). The steepest slope is the field along c at which the band's own path would run downhill throughout. Nothing is relaxed in a field, so it only estimates the intrinsic coercive field. Real films switch by nuclei and moving walls, at lower fields. The free path holds no atoms, and its barrier depends on the cell's size. It was searched with PET-MAD, on which its way between the saddles rests. The other methods have only the saddle that is highest in the main one.", "known_errors": ["The checks against measurements give mean differences, for r²SCAN+rVV10 unless another method is named. Our marks were set beforehand. A value's is in brackets, and changes between compositions or stresses have to be within 50% of their size, with 80% going the right way.", "The polarisation, against the remanent one of AlScN, AlBN, AlYN, AlGdN, GaScN and ZnMgO films: 7% off on 15 values (mark 10%); the changes are 37% off; 6 of 6 go the right way. This met our marks.", "The steepest slope of a uniform reversal's energy against its polarisation, in stress-free cells, against alloy films' coercive fields: 4.0 times as large on 9 values (mark 50%). This missed our marks. In clamped AlScN it's 6 times. Films switch by nuclei and moving walls.", "That slope's relative changes, against those of coercive fields: the changes are 39% off; 12 of 14 go the right way. This met our marks.", "Barriers have no measured values. Other dopants weren't checked, nor the effects of vacancies.", "VASP's r²SCAN+rVV10 differs by 1% on 6 barriers (of 228 meV per formula unit on average).", "In undoped crystals, on 24 barriers (of 409 meV per formula unit on average), the differences from the RPA are 3% for r²SCAN+rVV10, 4% for r²SCAN, 8% for PBEsol, 4% for LDA and 2% for HSE06.", "The free path is searched twice, the second time harder, and the lower sound one is kept. ", "Our DFT code warns that the Berry phases' mesh is coarse, but 2×2×4 k-points changed 7 polarisations by 0.2% at most.", "Another quasi-random arrangement of the dopants changed 12 uniform barriers by 4% on average, and 19 meV per formula unit at most."], "starting_state": {"r²SCAN+rVV10": {"a_A": 3.169, "c_A": 5.13, "c_over_a": 1.619, "mean_u": 0.3777, "least_and_most_buckling_of_a_column_A": [0.53, 0.7], "volume_per_cation_site_A3": 22.31, "by_element": {"Al": {"coordination": 4.0, "bond_A": 1.906, "bader_charge_e": 2.5}, "In": {"coordination": 4.0, "bond_A": 2.088, "bader_charge_e": 1.54}, "N": {"coordination": 3.9, "bond_A": 1.924, "bader_charge_e": -2.34}}}, "gap_eV": {"r²SCAN+rVV10": 2.72, "HSE06": 3.52}}, "uniform_reversal": {"by the layered hexagonal structure": {"motion": "Each buckled layer flattens, and buckles the other way.", "barrier_meV_per_formula_unit": {"r²SCAN+rVV10": 323.3, "r²SCAN": 331.5, "PBEsol": 288.7, "LDA": 292.7, "HSE06": 319.8}, "polarisation_uC_per_cm2": {"r²SCAN+rVV10": 132.7, "r²SCAN": 132.3, "PBEsol": 131.6, "LDA": 133.9}, "steepest_slope_as_a_field_there_and_back_MV_per_cm": {"r²SCAN+rVV10": [36.5, 36.5], "r²SCAN": [37.1, 37.1], "PBEsol": [32.2, 32.6], "LDA": [33.1, 33.5]}, "reversed_state's_energy_meV_per_formula_unit": {"r²SCAN+rVV10": 0.1, "r²SCAN": 0.1, "PBEsol": 0.2, "LDA": 0.2}, "r²SCAN+rVV10": {"anions'_mean_travel_against_the_cations_A": 1.254, "effective_charge_of_an_anion_over_that_travel_e": -2.95, "images": {"charge_switched_uC_per_cm2": [0.0, 8.1, 19.3, 35.3, 58.9, 91.0, 132.9, 174.6, 206.7, 230.0, 246.0, 257.3, 265.4], "energy_meV_per_formula_unit": [0.0, 22.4, 77.8, 155.1, 240.7, 303.9, 323.7, 303.6, 240.4, 155.5, 78.1, 22.5, 0.1], "largest_force_left_eV_per_A": 0.03}}, "top": {"r²SCAN+rVV10": {"a_A": 3.373, "c_A": 4.322, "c_over_a": 1.281, "mean_u": 0.5001, "least_and_most_buckling_of_a_column_A": [0.0, 0.0], "volume_per_cation_site_A3": 21.29, "by_element": {"Al": {"coordination": 4.5, "bond_A": 1.964, "bader_charge_e": 2.51}, "In": {"coordination": 4.2, "bond_A": 2.074, "bader_charge_e": 1.68}, "N": {"coordination": 4.3, "bond_A": 1.976, "bader_charge_e": -2.38}}}, "gap_eV": {"r²SCAN+rVV10": 2.88, "HSE06": 3.66}}}}, "lowest_free_path_found": {"search": "PET-MAD relaxed 10 paths, towards 1 reversed state. The one that was kept, by its r²SCAN+rVV10 top, began as the route by the layered hexagonal structure, taken by single columns. It has 22 high summits in PET-MAD, of which r²SCAN+rVV10 refined 1.", "barrier_meV_per_formula_unit": {"r²SCAN+rVV10": 99.3, "r²SCAN": 95.1, "PBEsol": 95.2, "LDA": 99.7, "HSE06": 94.4}, "r²SCAN+rVV10": {"barrier_eV_per_cell": 4.77, "barrier_over_the_lowest_uniform_one": 0.31, "columns_at_the_top": {"under a fifth of the way": 14, "on their way": 1, "over four fifths of the way": 9}}, "top": {"r²SCAN+rVV10": {"a_A": 3.181, "c_A": 5.196, "c_over_a": 1.634, "mean_u": 0.4795, "least_and_most_buckling_of_a_column_A": [-0.72, 0.72], "volume_per_cation_site_A3": 22.76, "by_element": {"Al": {"coordination": 3.9, "bond_A": 1.902, "bader_charge_e": 2.5}, "In": {"coordination": 3.8, "bond_A": 2.079, "bader_charge_e": 1.55}, "N": {"coordination": 3.8, "bond_A": 1.919, "bader_charge_e": -2.34}}}, "gap_eV": {"r²SCAN+rVV10": 2.56, "HSE06": 3.36}}}, "changes": {"from": "AlN with In on 16.7% of the cation sites, stress-free", "the barrier to uniform reversal by the layered hexagonal structure, in meV per formula unit": {"r²SCAN+rVV10": 11.0, "r²SCAN": 9.7, "PBEsol": 9.4, "LDA": 9.6, "HSE06": 7.2, "methods_agree_on_the_sign": "yes"}, "the barrier on the lowest free path found, in meV per formula unit": {"r²SCAN+rVV10": 5.7, "r²SCAN": 5.2, "PBEsol": 4.5, "LDA": 4.7, "HSE06": 4.1, "methods_agree_on_the_sign": "yes"}, "the polarisation that reverses by the layered hexagonal structure, in μC/cm²": {"r²SCAN+rVV10": 2.3, "r²SCAN": 2.2, "PBEsol": 1.7, "LDA": 1.8, "methods_agree_on_the_sign": "yes"}}, "r²SCAN+rVV10_structure_at_the_top_by_the_layered_hexagonal_structure": {"cell_A": [[10.119, 0.0, 0.0], [0.0, 11.684, 0.0], [0.0, 0.0, 8.645]], "fractional_positions": {"Al": "0.9985 0.0111 0.9694; 0.1589 0.2445 0.9694; 0.9989 0.1679 0.2304; 0.1649 0.4120 0.2350; 0.9994 0.0041 0.4694; 0.1643 0.2482 0.4694; 0.9989 0.1679 0.7084; 0.1649 0.4120 0.7038; 0.0005 0.6653 0.2354; 0.1632 0.9213 0.2361; 0.9986 0.4976 0.4694; 0.1657 0.7522 0.4694; 0.0005 0.6653 0.7033; 0.1632 0.9213 0.7027; 0.3309 0.1691 0.2346; 0.5024 0.4185 0.2341; 0.3334 0.0014 0.4694; 0.5004 0.2508 0.4694; 0.3309 0.1691 0.7041; 0.5024 0.4185 0.7047; 0.3319 0.6664 0.2362; 0.5010 0.9160 0.2371; 0.3320 0.4983 0.4694; 0.5014 0.7479 0.4694; 0.3319 0.6664 0.7026; 0.5010 0.9160 0.7017; 0.8378 0.2497 0.9694; 0.6698 0.1687 0.2340; 0.8308 0.4135 0.2331; 0.6680 0.0012 0.4694; 0.8349 0.2497 0.4694; 0.6698 0.1687 0.7048; 0.8308 0.4135 0.7057; 0.6714 0.4942 0.9694; 0.6694 0.6625 0.2364; 0.8371 0.9192 0.2357; 0.6682 0.4978 0.4694; 0.8343 0.7506 0.4694; 0.6694 0.6625 0.7024; 0.8370 0.9191 0.7031", "In": "0.9938 0.4909 0.9694; 0.1637 0.7598 0.9694; 0.3313 0.0040 0.9694; 0.5015 0.2525 0.9694; 0.3290 0.4937 0.9694; 0.5064 0.7422 0.9694; 0.6725 0.0035 0.9694; 0.8329 0.7535 0.9694", "N": "0.9993 0.0043 0.2301; 0.1641 0.2476 0.2298; 0.9987 0.1681 0.4695; 0.1654 0.4132 0.4695; 0.9993 0.0043 0.7088; 0.1641 0.2476 0.7091; 0.9974 0.1697 0.9695; 0.1626 0.3977 0.9695; 0.9985 0.4974 0.2375; 0.1659 0.7532 0.2388; 0.0002 0.6651 0.4694; 0.1642 0.9206 0.4695; 0.9986 0.4974 0.7014; 0.1659 0.7531 0.7001; 0.0012 0.6620 0.9695; 0.1498 0.9319 0.9695; 0.3337 0.0011 0.2377; 0.5003 0.2504 0.2368; 0.3320 0.1687 0.4695; 0.5012 0.4176 0.4694; 0.3337 0.0011 0.7012; 0.5003 0.2504 0.7021; 0.3195 0.1775 0.9695; 0.5134 0.4261 0.9695; 0.3315 0.4982 0.2377; 0.5020 0.7479 0.2382; 0.3323 0.6662 0.4694; 0.5006 0.9162 0.4694; 0.3315 0.4982 0.7012; 0.5020 0.7479 0.7007; 0.3291 0.6660 0.9695; 0.5019 0.9151 0.9696; 0.6679 0.0009 0.2381; 0.8352 0.2496 0.2280; 0.6689 0.1686 0.4694; 0.8321 0.4137 0.4695; 0.6679 0.0009 0.7008; 0.8352 0.2496 0.7109; 0.6818 0.1757 0.9695; 0.8179 0.4047 0.9695; 0.6687 0.4981 0.2314; 0.8336 0.7513 0.2378; 0.6689 0.6637 0.4695; 0.8361 0.9184 0.4694; 0.6686 0.4981 0.7075; 0.8337 0.7512 0.7011; 0.6743 0.6480 0.9695; 0.8510 0.9258 0.9695"}}, "run_times": ["one route's r²SCAN+rVV10 relaxations and elastic bands in our DFT code, with starts and steps from PET-MAD (96 atoms): 989 s on 8 vCPUs (Intel Xeon).", "a search for paths with PET-MAD, and its r²SCAN+rVV10 saddles in our DFT code, 2 runs (96 atoms): 3,359 to 7,303 s each on 16 vCPUs (Intel Xeon).", "r²SCAN+rVV10 single points in our DFT code, with a search for lower electronic states and Bader charges (96 atoms): 624 s on 8 vCPUs (Intel Xeon).", "the phases, bands and saddle relaxed again in r²SCAN, in our DFT code, with steps from PET-MAD (96 atoms): 332 s on 8 vCPUs (Intel Xeon).", "r²SCAN single points in our DFT code, with a search for lower electronic states (96 atoms): 114 s on 8 vCPUs (Intel Xeon).", "the phases, bands and saddle relaxed again in PBEsol, in our DFT code, with steps from PET-MAD (96 atoms): 614 s on 8 vCPUs (Intel Xeon).", "PBEsol single points in our DFT code, with a search for lower electronic states (96 atoms): 136 s on 8 vCPUs (Intel Xeon).", "the phases, bands and saddle relaxed again in LDA, in our DFT code, with steps from PET-MAD (96 atoms): 249 s on 8 vCPUs (AMD EPYC).", "LDA single points in our DFT code, with a search for lower electronic states (96 atoms): 78 s on 8 vCPUs (Intel Xeon).", "HSE06 single points in our DFT code, with a search for lower electronic states (96 atoms): 784 s on 16 vCPUs (Intel Xeon).", "r²SCAN+rVV10 single points in our DFT code, with a search for lower electronic states and Berry phases (96 atoms): 327 s on 8 vCPUs (Intel Xeon).", "r²SCAN single points in our DFT code, with a search for lower electronic states and Berry phases (96 atoms): 253 s on 8 vCPUs (Intel Xeon).", "PBEsol single points in our DFT code, with a search for lower electronic states and Berry phases (96 atoms): 247 s on 8 vCPUs (Intel Xeon).", "LDA single points in our DFT code, with a search for lower electronic states and Berry phases (96 atoms): 91 s on 8 vCPUs (Intel Xeon)."]}